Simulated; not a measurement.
{"formula": "Cs2TlRuOF5", "space_group": "I4mm", "property": "effective masses", "method": {"name": "r²SCAN without spin–orbit coupling or phonons, as the bare bands' conductivity masses, averaged over each edge's carriers at 300 K", "program": "The DFT code and BoltzTraP2 26.3.1"}, "notes": ["A carrier's mass is the harmonic mean over directions.", "The distance to the next band is the least at one k-point, among the states within 0.1 eV of the edge.", "The masses are averaged over magnetic domains.", "Spin–orbit coupling on its heavy atoms can change the masses markedly.", "The moments are held in their order, which a real crystal may have lost at 300 K. Another order, even of nearly the same energy, can halve or double a heavy mass.", "Values are capped at 50 mₑ. A heavier mass is only rough, and the interpolation's noise can make it far too light.", "The remaining notes are on the crystal's structure and ground state.", "With spin–orbit coupling a gap in r²SCAN is usually too narrow, so it needn't be nearer the real one than the gap without.", "The magnetic orders were compared without spin–orbit coupling, which is strong on Ru, and can change which is lowest.", "r²SCAN can choose the wrong magnetic order, or give one to a crystal that really has none."], "caution": "Some of these results are doubtful; see the notes after them.", "values": {"electron_mass_mₑ": 40, "electron_masses_by_direction_mₑ": {"in the ab plane": "over 50", "along c": 19}, "electron_density_of_states_mass_mₑ": 24, "effective_density_of_conduction_states_at_300_K_per_cm3": 2.9e+21, "distance_to_the_next_conduction_band_of_its_spin_eV": 0.0, "hole_mass_mₑ": "over 50", "hole_masses_by_direction_mₑ": {"in the ab plane": "over 50", "along c": "over 50"}, "hole_density_of_states_mass_mₑ": 21, "effective_density_of_valence_states_at_300_K_per_cm3": 2.5e+21, "distance_to_the_next_valence_band_of_its_spin_eV": 0.41}, "structure": {"cell": {"a": 6.584, "c": 9.148}, "sites": [["Cs", "4b", 0, 0.5, 0], ["Tl", "2a", 0, 0, 0.2451], ["Ru", "2a", 0, 0, 0.7625], ["O", "2a", 0, 0, 0.9568], ["F", "2a", 0, 0, 0.5391], ["F", "8c", 0.215, 0.215, 0.7501]], "relaxed_in": "r²SCAN", "starting_structure": "a calculated one from the Open Quantum Materials Database"}, "ground_state": {"method": "r²SCAN", "program": "dft", "energy_above_hull_meV_per_atom": 16, "magnetic_order": "antiferromagnetic"}, "notes_on_the_results": {"notes": ["Electrons: 97 mₑ in the ab plane and 18.6 along c, with a harmonic mean of 40.4. Their density-of-states mass, with all bands and valleys, is 23.9 mₑ. At the edge's own wavevector, the next band of its spin lies 0.04 eV higher. Among the states within 0.1 eV of the edge, that vertical distance falls to zero.", "Holes: 150 mₑ in the ab plane and 250 along c, with a harmonic mean of 170. Their density-of-states mass, with all bands and valleys, is 21.5 mₑ. At the edge's own wavevector, the next band of its spin lies 0.45 eV lower. Among the states within 0.1 eV of the edge, that vertical distance falls to about 0.41 eV.", "The gap of these bands, 1.57 eV, is well under HSE06's, 3.30, so their edges may be other states than the real ones, or have other shapes.", "The magnetic cell is twice as large as the crystal's primitive cell. That folds the bands, so the next band can be the same one, brought from another wavevector.", "The remaining notes are on the crystal's structure and ground state.", "Without a U, the gap in r²SCAN of a compound with moments on an open d shell can be several times too narrow."], "on_the_method": {"known_error": "We have no test on magnets or on bands as narrow as its electrons' and holes', whose masses depend strongly on the functional, and whose real carriers often hop as small polarons."}}, "run_times": {"this_property": ["r²SCAN single point with band energies, 5 runs (20 atoms, 96 k-points, spin-polarised): from 21 s (bands at 1 k-point) to 2.9 min (bands at 320 k-points) on 16 vCPUs (Intel Xeon), summing to 7.3 min.", "BoltzTraP2, band interpolation and Boltzmann transport (20 atoms, 12 bands, 73 irreducible k-points): 7 s on 4 vCPUs (AMD EPYC).", "Together these used 2.0 vCPU-hours."]}}